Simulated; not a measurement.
{"formula": "Cs4AuBrF2", "space_group": "I4/mmm", "property": "refractive index and optical absorption", "method": {"name": "r²SCAN+rVV10 by independent particles, moved to HSE06's gap, without excitons, local fields, phonons or spin–orbit coupling", "program": "dft", "known_error": "In our tests on 54 crystals with direct gaps over 1.2 eV, it missed the refractive index measured below the gap by 3% on average, while Abbe numbers were about a quarter too high, and absorption near the edge was often only half the measured."}, "notes": ["If p, d or f levels of Au form a band edge, spin–orbit coupling mixes them, which can shrink the spread between polarisations.", "The onsets share the error of HSE06's gap. In our tests on 150 semiconductors to which it gave 1 to 4 eV, HSE06 missed the measured gap by 0.3 eV on average, and was up to about 1 eV too narrow in ionic ones.", "Coordinates of k are in the reciprocal axes of the conventional cell.", "The remaining notes are on the crystal's structure and ground state.", "In our tests on compounds of Rh, Ir, Pd, Pt or Au with oxygen or a halogen, the gap in r²SCAN+rVV10 was typically 30 to 50% narrower than HSE06's, which may itself be too wide.", "With spin–orbit coupling a gap in r²SCAN+rVV10 is usually too narrow, so it needn't be nearer the real one than the gap without."], "caution": "Some of these results are doubtful; see the notes after them.", "structure": {"cell": {"a": 8.094, "c": 9.124}, "sites": [["Cs", "8f", 0.25, 0.25, 0.25], ["Au", "2a", 0, 0, 0], ["Br", "2b", 0, 0, 0.5], ["F", "4d", 0, 0.5, 0.25]], "relaxed_in": "r²SCAN+rVV10", "starting_structure": "a calculated one from the Alexandria database"}, "values": {"refractive_index_at_long_wavelengths": 1.76, "electronic_permittivity": 3.1, "refractive_index_at_589_nm": 1.83, "refractive_index_at_589_nm_by_polarisation": {"across c": 1.82, "along c": 1.84}, "birefringence_at_long_wavelengths": 0.014, "birefringence_at_589_nm": 0.018, "abbe_number": 14, "onset_of_direct_absorption_at_1_per_μm_eV": 3.56, "onset_above_band_gap_eV": 0.02, "onset_of_direct_absorption_at_10_per_μm_eV": 3.87, "direct_absorption_at_589_nm_per_μm": 0, "efficiency_of_an_ideal_solar_cell_0.5_μm_thick_by_direct_absorption_percent": 1.0}, "ground_state": {"method": "r²SCAN+rVV10", "program": "dft", "energy_above_hull_meV_per_atom": 111, "magnetic_order": "none"}, "notes_on_the_results": {"notes": ["Every transition is moved up by 0.23 eV, which makes the least direct gap 3.54 eV, as in HSE06. That is also its band gap.", "The transition across r²SCAN+rVV10's least direct gap, at the zone-boundary point k = (0, 0, 1), is allowed: its Kane energy 2|p|²/m is 5.10 eV, as a mean over polarisations (7.6 across c and 0.00 along c). That is summed over the 2 transitions within about 0.03 eV of the lowest. Another strong transition lies only 0.15 eV higher, and isn't counted.", "Some polarisation reaches 1 per μm at 3.54 eV, and at 3.67 eV all of them do, a spread of 0.13 eV. By axis, it is first reached at 3.54 eV across c and 3.67 eV along c.", "Up to 11 eV, the mean ε₂, smoothed by 0.1 eV, has 5 peaks, of which the lowest in energy and the most prominent are 3.6 at 4.3 eV, 2.5 at 5.2 eV, 1.9 at 6.1 eV and 2.1 at 8.0 eV.", "Spin–orbit coupling, which is left out, narrows the least direct gap by 0.31 eV, and may move the onsets by as much."]}, "run_times": {"this_property": ["HSE06 single point with band energies (8 atoms, 16 k-points, bands at 2 k-points): 8 s on 16 vCPUs (Intel Xeon).", "r²SCAN+rVV10 single point with independent-particle optics (8 atoms, 75 k-points, 89 bands, k·p interpolation between the k-points): 35 s on 4 vCPUs (Intel Xeon).", "r²SCAN+rVV10 single point with independent-particle optics (8 atoms, 75 k-points, 1 k-point for the optics, 21 empty bands): 21 s on 4 vCPUs (Intel Xeon).", "Together these used 5.9 vCPU-minutes."]}}